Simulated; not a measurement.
{"fragment": "NiCl", "formula": "NiCl", "face": "δ-Ni₂Si(100)", "about": "Part of a network of reactions for the thermal atomic layer deposition of Ni2Si on itself. The slab was cut from the crystal at rev-vdW-DF2's lattice (a = 5.016, b = 3.715, c = 7.040 Å), and is 6.9 Å thick, with its lowest 44% of atoms held and Ni outermost. In rev-vdW-DF2 it had the lowest surface energy, by only 1 to 3%, of 57 endings of 9 low-index faces that aren't polar, each in its smallest cell, at chemical potentials midway between those of the film's equilibria with its two neighbouring solids. In rev-vdW-DF2's tests of this slab with Cl, CO and an adatom, a finer k-mesh than the energies' moved an energy of adsorption by up to 0.007 eV (0.5%), a wider cell (where the site was the same) by 0.009 eV (0.7%), and more held layers by 0.07 eV (5.0%), where the percentages are of those energies' mean size. The film is taken to be this form of the crystal, though it may grow in another, or be amorphous.", "method": "Plane-wave PAW DFT. rev-vdW-DF2 made the structures and vibrations, from starts that learned potentials proposed, and r²SCAN+rVV10, optB88-vdW and RPBE are single points on those structures. optB88-vdW is close kin to rev-vdW-DF2, so their agreement shows little, and RPBE has no dispersion, so it binds large fragments too weakly. A star marks what is adsorbed. Each fragment is alone in its cell on a clean face, where a film that grows is crowded and rough. Energies are electronic, with no zero-point energy unless they say so. The slab is Ni48Si24, with its lowest 32 atoms held, in a cell of 1.05 nm² by 22.5 Å, with a dipole correction. Its k-mesh is 2×2 shifted for structures and 3×3 for energies, which are extrapolated from a Gaussian smearing of 0.2 eV. Each energy had a search for lower electronic states. rev-vdW-DF2's also tested for a magnet, and the other methods have spin only where it found one. Free molecules and solids were relaxed in rev-vdW-DF2 too, in cells and meshes of their own, and each method has one cutoff for them and the slab. Atoms count as bonded within 1.22 times the sum of their covalent radii plus 0.1 Å, and hollows of different stacking aren't told apart. Wavenumbers are with the slab held still, so by the reduced mass the stretch of a bond to one of its atoms is too low, by up to about half where that atom is much the lighter.", "search": "The learned potential PET-MAD relaxed 40 starts, which were made by docking it at random sites. It then tried 16 changes to the lowest. Another learned potential relaxed 48 more starts. DFT relaxed 5 of the proposed structures.", "known_errors": ["Against 9 binding energies of H, O and small molecules on Ru, Rh and Ir, derived from measurements, the mean absolute error was 0.33 eV (29% of the mean size) in rev-vdW-DF2, 0.49 (43%) in r²SCAN+rVV10, 0.33 (29%) in optB88-vdW and 0.29 (25%) in RPBE. In rev-vdW-DF2, all of them were too strong. RPBE's error is mostly that of NH₃ and two alkanes, which it binds too weakly or not at all. In rev-vdW-DF2, 7 differences between them of over 0.2 eV (0.61 on average) were 25% off, and 100% had the right sign. So rev-vdW-DF2 missed our pass mark (0.2 eV and 25%, with differences under 50% off and 85% right in sign). Trends between faces are barely tested. No measured case had a halogen, a precursor or a large ligand, or was on Mo or a compound.", "In all 26 whole reactions that were checked against tabulated enthalpies (of metal halides, carbonyls and RuO₄), all four methods put the way from the gaseous precursor to the film too far uphill, by a mean 1.6 to 1.9 eV a molecule (47% to 57% of the mean size). Their spread doesn't show this error, and how it's shared among the steps is unknown.", "A random 75 early fragments were searched again, about three times as hard and from another seed. In rev-vdW-DF2 that found a state over 0.1 eV lower (3% of a mean formation energy) in 6 of them, by at most 0.8 eV. The larger ones among them had had about 50 to 65 starts on PET-MAD, where later ones have 112."], "first_starts_that_became_something_else_on_PET-MAD": {"Ni* + Cl*": 1}, "formation_energy_eV": {"reaction": "Ni(solid) + HCl(g) → NiCl* + 0.5 H2(g)", "rev-vdW-DF2": -1.35, "r²SCAN+rVV10": -1.45, "optB88-vdW": -1.34, "RPBE": -1.02, "range": "0.43 eV, 33% of their mean size (0.11 eV without RPBE)", "signs": "agree"}, "in_rev-vdW-DF2": {"bonded": "Ni to 2 Ni and 2 Si; Cl to 2 Ni", "bonds_to_the_slab_Å": {"Ni1–Si(s)": [2.25, 2.25], "Ni1–Ni(s)": [2.45, 2.58], "Cl2–Ni(s)": [2.43, 2.44]}, "own_bonds_Å": {"Ni1–Cl2": 2.21}, "bader_charge_e": -0.46, "bader_charges_e": {"Ni1": 0.03, "Cl2": -0.49}, "work_function_eV": {"clean": 4.95, "with_it": 5.03}, "d_band_centre_of_the_bonded_atoms_when_clean_eV": -1.56, "largest_move_of_a_slab_atom_Å": 0.36, "wavenumbers_cm-1": "81 98 147 178 198 285", "poses_and_their_eV_above_it_on_the_structures_mesh": [["Ni to 2 Ni and 2 Si; Cl to 2 Ni", 0.0], ["Ni to 4 Ni and 2 Si; Cl to 1 Ni", 0.23], ["Ni to 3 Ni and 3 Si", 0.37]], "structure_Å": "Ni1 0.00 0.00 0.48; Cl2 1.23 1.29 1.78; Ni(s) -0.81 -0.85 -1.82; Ni(s) 0.92 0.97 -1.57; Si(s) -1.37 1.32 -0.72; Si(s) 1.39 -1.30 -0.73; Ni(s) 0.31 2.76 0.06; Ni(s) 2.74 0.46 0.06"}, "run_times": ["a search for a fragment's poses with the learned potential PET-MAD (74 atoms): 105 s on 16 vCPUs (AMD EPYC).", "relaxations with a learned potential, and not DFT (74 atoms): 8 s on one shared H100.", "rev-vdW-DF2 relaxation of a slab, 6 runs (72 to 74 atoms): 23 to 140 s each on 16 vCPUs (AMD EPYC).", "rev-vdW-DF2 single point on a slab, with a search for lower electronic states, 3 runs (72 to 74 atoms): 21 to 288 s each on 16 vCPUs (AMD EPYC).", "r²SCAN+rVV10 single point on a slab, with a search for lower electronic states, 2 runs (72 to 74 atoms): 89 to 108 s each on 16 vCPUs (AMD EPYC).", "optB88-vdW single point on a slab, with a search for lower electronic states, 2 runs (72 to 74 atoms): 32 to 35 s each on 16 vCPUs (AMD EPYC).", "RPBE single point on a slab, with a search for lower electronic states, 2 runs (72 to 74 atoms): 26 to 31 s each on 16 vCPUs (AMD EPYC).", "rev-vdW-DF2 force constants of an adsorbate by finite differences in the DFT code (74 atoms): 97 s on 16 vCPUs (AMD EPYC)."]}